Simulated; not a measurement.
{"formula": "TiO2", "space_group": "I4_1/amd", "property": "a dopant's or impurity's charge states, levels and formation energy", "of": {"defect": "B on O's site"}, "series": ["Guests on O's site in TiO2 (I4_1/amd)", "B on O's site in different crystals"], "results": {"r²SCAN": {"method": {"name": "r²SCAN supercell at one k-point, searched from several starting structures in PBEsol, corrected for its size, and set against HSE06's band edges, with the energies of the states that are stable or nearly so from a larger supercell of 144 atoms", "program": "VASP 6.6.1 for the supercells and the alignment of the band edges, and our DFT code for the host's permittivities, gap in HSE06 and competing phases, with our own scripts for the search, the relaxations and the size correction", "known_error": "As it's run here, against 16 measured levels of s and p elements on a site (12 in Si or Ge), this method was 0.09 eV off on average, or 7% of the gap (34% at worst), where guessing mid-gap is 31% off. That passed our mark. It gave no value for 2 more. The tests of the method as it's run here weren't blind: the calculation, and our rules for which values count, were refined after results on those cases had been seen, though nothing was fitted to them. Formation energies were checked only for 8 interstitial 3d metals in Si, and were 0.43 eV (16%) from measured ones on average, and mostly too low.", "formation_energies": "They are VASP's, all lowered by 0.43 eV, which is our DFT code's difference from it on single points at a charge of +5, each with its own elements. That is because VASP's PAW files here are lighter. The codes' difference can change with the guest's valence and bonds, so at another charge most of that shift may not apply."}, "values": {"host_band_gap_in_HSE06_eV": 3.63, "stable_charges": [5, 4, 3, 2, 1, 0], "transition_levels": [{"charges": "+5/+4", "rests_on": "a hydrogen-like model with r²SCAN's band mass", "above_valence_band_eV": 3.52, "below_conduction_band_eV": 0.11, "kind": "shallow donor"}, {"charges": "+4/+3", "rests_on": "a hydrogen-like model with r²SCAN's band mass", "above_valence_band_eV": 3.56, "below_conduction_band_eV": 0.07, "kind": "shallow donor"}, {"charges": "+3/+2", "rests_on": "a hydrogen-like model with r²SCAN's band mass", "above_valence_band_eV": 3.59, "below_conduction_band_eV": 0.04, "kind": "shallow donor"}, {"charges": "+2/+1", "rests_on": "a hydrogen-like model with r²SCAN's band mass", "above_valence_band_eV": 3.62, "below_conduction_band_eV": 0.02, "kind": "shallow donor"}, {"charges": "+1/0", "rests_on": "a hydrogen-like model with r²SCAN's band mass", "above_valence_band_eV": 3.63, "below_conduction_band_eV": 0.0, "kind": "shallow donor"}], "formation_energy_with_fermi_level_at_valence_band_top_eV": {"+5": -15.72, "+4": -12.2, "+3": -8.64, "+2": -5.04, "+1": -1.43, "0": 2.2}, "formation_energy_with_fermi_level_in_mid_gap_eV": -6.64, "growth_for_these_energies": {"favours_the_defect": "most", "chemical_potentials_from_elements_at_0_K_eV": {"B": -0.57, "O": -3.89}, "in_equilibrium_with": ["solid TiB₂ from the Materials Project"]}}, "bader_charges": {"method": "Bader's partition of r²SCAN's density in our DFT code, on VASP's structures and spins, in units of e. They are usually much smaller than formal charges.", "by_the_cell's_charge": {"+5": {"guest": 2.43, "atom_that_it_replaces": -1.19, "nearest_neighbours": [{"element": "O", "count": 3, "mean_charge": -1.49, "in_the_perfect_crystal": -1.19}]}}}, "second_code": {"method": "Our DFT code repeated the stable states in r²SCAN as single points on VASP's structures and spins, with its own PAW files and its own energies of the elements. It then searched each for a lower electronic state, with the spin free and the atoms held. The structures, the band edges, any change in a larger supercell and any hydrogen-like estimate are taken from the first calculation, so those aren't checked.", "formation_energy_from_the_elements_in_mid_gap": {"dft_eV": -3.33, "difference_as_percent": -14.9}, "search_by_charge": {"+5": "It found no state more than 0.05 eV lower."}}}, "HSE06": {"method": {"name": "HSE06 supercell at one k-point, with the atoms relaxed from where r²SCAN left them after a search in PBEsol, and corrected for its size, with r²SCAN's changes of energy in a larger supercell of 144 atoms", "program": "Our DFT code, after the semilocal runs in VASP 6.6.1, with our own scripts for the search, the relaxations and the size correction", "known_error": "As it's run here, against 18 measured levels of s and p elements on a site (13 in Si or Ge), this method was 0.08 eV off on average, or 9% of the gap (36% at worst), and mostly too high, where guessing mid-gap is 32% off. That passed our mark. The tests of the method as it's run here weren't blind: the calculation, and our rules for which values count, were refined after results on those cases had been seen, though nothing was fitted to them."}, "values": {"host_band_gap_eV": 3.67, "stable_charges": [5, 4, 3, 2, 1, 0], "transition_levels": [{"charges": "+5/+4", "rests_on": "a hydrogen-like model with r²SCAN's band mass", "above_valence_band_eV": 3.56, "below_conduction_band_eV": 0.11, "kind": "shallow donor"}, {"charges": "+4/+3", "rests_on": "a hydrogen-like model with r²SCAN's band mass", "above_valence_band_eV": 3.6, "below_conduction_band_eV": 0.07, "kind": "shallow donor"}, {"charges": "+3/+2", "rests_on": "a hydrogen-like model with r²SCAN's band mass", "above_valence_band_eV": 3.63, "below_conduction_band_eV": 0.04, "kind": "shallow donor"}, {"charges": "+2/+1", "rests_on": "a hydrogen-like model with r²SCAN's band mass", "above_valence_band_eV": 3.65, "below_conduction_band_eV": 0.02, "kind": "shallow donor"}, {"charges": "+1/0", "rests_on": "a hydrogen-like model with r²SCAN's band mass", "above_valence_band_eV": 3.67, "below_conduction_band_eV": 0.0, "kind": "shallow donor"}]}}, "DD-RSH-CAM": {"method": {"name": "DD-RSH-CAM supercell at one k-point, with the atoms relaxed from where r²SCAN left them after a search in PBEsol, and corrected for its size, with r²SCAN's changes of energy in a larger supercell of 144 atoms", "program": "Our DFT code, after the semilocal runs in VASP 6.6.1, with our own scripts for the search, the relaxations and the size correction", "known_error": "As it's run here, against 16 measured levels of s and p elements on a site (13 in Si or Ge), this method was 0.10 eV off on average, or 10% of the gap (42% at worst), and mostly too high, where guessing mid-gap is 31% off. That passed our mark. It gave no value for 2 more. The tests of the method as it's run here weren't blind: the calculation, and our rules for which values count, were refined after results on those cases had been seen, though nothing was fitted to them."}, "values": {"host_band_gap_eV": 4.66, "stable_charges": null, "transition_levels": [{"charges": "+5/+4", "above_valence_band_eV": 4.34, "below_conduction_band_eV": 0.32}, {"charges": "+4/+3", "above_valence_band_eV": null, "below_conduction_band_eV": null}, {"charges": "+3/+2", "above_valence_band_eV": null, "below_conduction_band_eV": null}, {"charges": "+2/+1", "above_valence_band_eV": null, "below_conduction_band_eV": null}, {"charges": "+1/0", "above_valence_band_eV": null, "below_conduction_band_eV": null}], "capture_of_a_carrier": {"charge_before": 4, "captures": "hole", "zero_phonon_line_eV": 4.34, "relaxation_energy_eV": 0.99, "mean_phonon_energy_meV": 95, "huang_rhys_factor": 10.4, "classical_barrier_to_nonradiative_capture_eV": 2.84, "emission_peak_if_radiative_eV": 3.35, "emission_width_at_300_K_eV": 0.74}}}}, "formation_energy_from_the_elements_in_mid_gap": {"about": "The guest comes from its element at 0 K, and any atom that it replaces returns to its own, so no compound limits their chemical potentials. The Fermi level is in the middle of HSE06's gap, and each method has its own lowest charge there. The elements have r²SCAN's structures and magnetic orders in each method, but for weak moments and moves worth under 0.05 eV, and any change that r²SCAN found in a larger supercell is added in each. Unless it's noted otherwise, the r²SCAN and rev-vdW-DF2 values are VASP's, shifted by our DFT code's difference from it on single points in r²SCAN. The HSE06 value comes from the same code and supercells as its levels, with no dispersion forces. The rev-vdW-DF2 value comes from single points in VASP on r²SCAN's structures and spins, at each charge within 0.5 eV of the lowest in r²SCAN. HSE06's and rev-vdW-DF2's formation energies haven't been checked against measurements. The shift of VASP's values is 0.43 eV downwards.", "r²SCAN": {"program": "VASP, shifted towards our DFT code", "charge": 5, "energy_eV": -3.33}, "HSE06": {"program": "our DFT code", "charge": 5, "energy_eV": -4.36, "by_charge_with_fermi_level_at_valence_band_top_eV": {"+5": -13.54}}, "rev-vdW-DF2": {"program": "VASP, shifted towards our DFT code", "charge": 5, "energy_eV": -2.99}, "agreement": {"on_the_sign": "they agree", "spread_eV": 1.37, "spread_as_percent_of_the_mean_size": 38}}, "explaining_quantities": {"about": "These are for the first supercell, and the charges that came out stable, except those whose energy is only an estimate. Each functional relaxes from the last one's structure, and stops once it's predicted to gain under 8 meV more (16 in r²SCAN, after its first step), so distances may be a few hundredths of an Å off its own minimum, or still the last one's. One k-point can split bonds that should be equal, by as much as 6% for a soft centre in a narrow gap, and so a splitting of that size doesn't show a real distortion. A guest's move off its site may be false too. Orbitals are Kohn–Sham ones at the supercell's one k-point, which misses the band edges, and count from that functional's own valence-band top with no correction for the cell's charge, so they aren't transition levels. The nearest atoms needn't all be bonded.", "host_band_edges_on_r²SCAN's_structure_with_the_mean_potentials_aligned": {"r²SCAN": {"valence_band_top_eV": 0.0, "conduction_band_bottom_eV": 2.51}, "HSE06": {"valence_band_top_eV": -0.63, "conduction_band_bottom_eV": 3.0}}, "host_static_permittivity_in_r²SCAN_principal_values": [27.2, 58.1, 58.1], "r²SCAN": {"moments_and_shares": "within VASP's atomic spheres", "nearest_atoms_of_the_replaced_atom_Å": {"Ti": [1.93, 1.93, 1.99]}, "by_charge": {"+5": {"nearest_atoms_Å": {"O": [1.36, 1.38, 1.39]}, "guest_off_its_site_Å": 2.32, "largest_move_of_a_host_atom_Å": 0.68, "the_cell's_moment_μB": 0, "highest_filled_orbital": {"eV": -0.04, "percent_on_the_guest": 0}, "lowest_empty_orbital": {"eV": 2.99, "percent_on_the_guest": 0}}}}, "HSE06": {"moments_and_shares": "Hirshfeld's and Voronoi's, in our DFT code", "nearest_atoms_of_the_replaced_atom_Å": {"Ti": [1.94, 1.93, 1.98]}, "by_charge": {"+5": {"nearest_atoms_Å": {"O": [1.37, 1.37, 1.39]}, "guest_off_its_site_Å": 2.32, "largest_move_of_a_host_atom_Å": 0.68, "the_cell's_moment_μB": 0, "highest_filled_orbital": {"eV": -0.03, "percent_on_the_guest": 0}, "lowest_empty_orbital": {"eV": 4.23, "percent_on_the_guest": 0}}}}, "DD-RSH-CAM": {"moments_and_shares": "Hirshfeld's and Voronoi's, in our DFT code", "nearest_atoms_of_the_replaced_atom_Å": {"Ti": [1.94, 1.94, 1.96]}, "by_charge": {"+5": {"is_settled": false, "nearest_atoms_Å": {"O": [1.36, 1.36, 1.38]}, "guest_off_its_site_Å": 2.31, "largest_move_of_a_host_atom_Å": 0.69, "the_cell's_moment_μB": 0, "highest_filled_orbital": {"eV": -0.02, "percent_on_the_guest": 0}, "lowest_empty_orbital": {"eV": 5.22, "percent_on_the_guest": 0}}, "+4": {"is_settled": false, "nearest_atoms_Å": {"O": [1.36, 1.36, 1.38]}, "guest_off_its_site_Å": 2.31, "largest_move_of_a_host_atom_Å": 0.7, "the_cell's_moment_μB": 1, "moment_on_the_guest_μB": 0.0, "highest_filled_orbital": {"eV": 3.03, "percent_on_the_guest": 0}, "lowest_empty_orbital": {"eV": 5.33, "percent_on_the_guest": 0}}}}}, "structure": {"host": {"relaxed_in": "r²SCAN", "relaxed_by": "our DFT code", "origin_choice": 2, "cell": {"a": 3.778, "c": 9.58}, "sites": [["Ti", "4a", 0, 0.75, 0.125], ["O", "8e", 0, 0.25, 0.0823]], "starting_structure": "a measured one from the Crystallography Open Database"}, "defect_in_r²SCAN": {"supercell_vectors_Å": [[0.0, 0.0, 9.58], [-7.555, 7.555, 0.0], [-9.444, -1.889, 4.79]], "the_16_nearest_atoms_from_the_guest_by_charge_Å": {"+5": [["O", 0.52, 1.25, 0.21], ["O", 0.54, -1.25, 0.2], ["O", -1.33, -0.01, -0.39], ["Ti", -1.62, -2.04, -0.12], ["Ti", -1.69, 2.01, -0.12], ["O", 0.37, -0.02, 2.73], ["O", 0.37, -0.01, -2.92], ["O", -1.45, 1.91, 1.8], ["Ti", -1.55, -0.01, -2.59], ["O", -1.42, -1.97, 1.8], ["Ti", 0.41, -1.89, 2.39], ["Ti", 0.37, 1.89, 2.4], ["Ti", 2.34, 2.06, -0.03], ["Ti", 2.37, -2.13, -0.06], ["O", -1.59, 1.85, -2.06], ["O", -1.56, -1.87, -2.06]]}}}, "notes": {"on all the methods": ["Charges from +5 to −3 were calculated, in a supercell of 72 atoms whose images lie 9.6 Å apart. There, at one mean-value k-point, away from Γ, VASP relaxed 48 defect structures with PBEsol, and then, with r²SCAN, the best at each charge that the defect held. A relaxation stops, often at its first step in the second functional, once it is predicted to gain under 4 meV more in the first or 8 meV in the second (16 after its first step), and that gain is counted. One that runs out of steps may have up to 50 meV left. The size correction (after Kumagai and Oba) uses a static permittivity of 27 to 58 by axis. Of the structures in PBEsol, 12 began from random distortions, at a charge of +5. Where PBEsol left other forms near the best there, the lowest few were relaxed in r²SCAN too. Last, four in PBEsol began from the best structure of a nearby charge. That stage found no clearly lower state that is counted. Since the first supercell's size can decide between close structures, one more of them, at a charge of +5, was relaxed in r²SCAN in a larger one too. No clearly lower state came of that.", "At a charge of +5 the correction for the cell's size is 0.4 eV. It takes the charge as a point, and hasn't been tested here at so high a charge, so what rests on that state is less sure than usual.", "Only the nearest neighbours are listed, so longer bonds may be left out.", "Every value leaves out spin–orbit coupling, which in r²SCAN hardly changes the host's gap.", "The host was relaxed with its symmetry kept. On a coarser k-mesh that both codes took, VASP's gap with the supercell's PAW files differs from our DFT code's in HSE06 by −0.082 eV (−2.3%), and in DD-RSH-CAM by −0.095 eV (−2.1%). The conduction-band bottom is set by our DFT code's gap, so depths below it from VASP's cells would change by as much against VASP's own.", "DD-RSH-CAM's share of exact exchange comes from the electronic permittivity in r²SCAN, and wasn't made self-consistent. Fitted to the screening in the random-phase approximation on r²SCAN's bands, its inverse range is 1.39 Å⁻¹.", "The search can still miss a lower structure. In 91 settled defects of a random sample, twelve further random starting structures at each charge that they held lowered the least energy at some Fermi level by over 0.1 eV in 11, in r²SCAN's first supercell. The median of those falls was 0.4 eV (17% of the gap), and the largest 1.9 eV. Counting unstable charges too, 27 of 424 states fell by over 0.1 eV. This record's values include no such further random structures.", "To scale any error here, 0.1 eV is 2.8% of this crystal's gap in HSE06. The tests and other runs of ours that the methods' notes cite mostly used earlier builds of the programs."], "on r²SCAN": ["Aligned by the mean electrostatic potential, HSE06's valence-band top lies 0.63 eV below r²SCAN's, and its conduction-band bottom 0.49 eV above r²SCAN's, whose gap is 2.51 eV with the supercell's settings. Unless it is said below, a deep level stays put while those edges move, so its depth changes by that edge's shift.", "With r²SCAN, VASP also relaxed the states that are stable or nearly so in a larger supercell, of 144 atoms whose images lie 12.2 Å apart, and corrected them likewise. That changed their energies by +0.55 eV at +5. The results include those changes, while the structures are the first cell's. Any other charge takes the change of the nearest one that was repeated. Counting from the valence-band top, the first cell alone gave (+5/+4) shallow, about 0.11 eV from the conduction-band bottom by a hydrogen-like model; (+4/+3) shallow, about 0.067 eV from the conduction-band bottom by a hydrogen-like model; (+3/+2) shallow, about 0.038 eV from the conduction-band bottom by a hydrogen-like model; (+2/+1) shallow, about 0.017 eV from the conduction-band bottom by a hydrogen-like model; (+1/0) shallow, under 0.01 eV from the conduction-band bottom by a hydrogen-like model. A still larger cell might move the formation energy by up to as much again, either way.", "The level (+5/+4) is shallow: no deeper state of its electron was found by a search that began in PBEsol, and a hydrogen-like model with a calculated band mass of 0.63 free-electron masses binds it by roughly 0.11 eV. The level (+4/+3) is shallow: no deeper state of its electron was found by a search that began in PBEsol, and a hydrogen-like model with a calculated band mass of 0.63 free-electron masses binds it by roughly 0.067 eV. The level (+3/+2) is shallow: no deeper state of its electron was found by a search that began in PBEsol, and a hydrogen-like model with a calculated band mass of 0.63 free-electron masses binds it by roughly 0.038 eV. The level (+2/+1) is shallow: no deeper state of its electron was found by a search that began in PBEsol, and a hydrogen-like model with a calculated band mass of 0.63 free-electron masses binds it by roughly 0.017 eV. The level (+1/0) is shallow: no deeper state of its electron was found by a search that began in PBEsol, and a hydrogen-like model with a calculated band mass of 0.63 free-electron masses binds it by under 0.01 eV.", "At a charge of +5, it has 3 O at 1.36 to 1.39 Å, where O had 3 Ti at 1.93 to 1.99 Å (of which 3 Ti are now 3.12 to 3.54 Å away), and lies 2.3 Å off the site.", "At a charge of +3 it or the atoms near it can rearrange, but the best such structure that was found misses being stable by 0.69 eV where it comes nearest: it has 2 O at 1.37 Å, where O had 3 Ti at 1.93 to 1.99 Å (of which 3 Ti are now 2.39 to 2.79 Å away), and lies 1.4 Å off the site.", "With the Fermi level at the valence-band top, the formation energy is 12.80 eV at a charge of −2 and 16.41 eV at −3. By these runs those charges are never stable, and in a larger cell the defect may not keep them.", "O₂ is taken as no richer than at 1000 K and 1 bar, and all else is at 0 K. With the Fermi level less than 3.15 eV above the valence-band top its energy is below zero, so it would form until it had pushed the Fermi level back.", "In such a compound of Ti, HSE06's gap may be too wide as well as too narrow, and the levels' depths err with it. The edges' error also passes into the formation energies of charged states, and of those with a shallow or localised carrier.", "The chemical potentials rest on energies at 0 K in r²SCAN, by our DFT code, of the elements, the host and any competing phases, each relaxed within its symmetry and searched for lower magnetic states in small cells. Those phases were picked from lists of known and predicted crystals by earlier calculations and learned potentials' estimates, so one may have been missed. Unmeasured cells that seem to be only the host with a little of the guest weren't counted.", "The formation energy depends only on the difference between the two chemical potentials, and other pairs may give the same.", "At a charge of +5 it has moved so far that it is really an interstitial beside a vacancy."], "on HSE06": ["Our DFT code then relaxed the perfect cell and eight of the defect's structures in HSE06, on the same lattice. The perfect cell's atoms moved by up to 0.01 Å, which gained 0.06 eV, and the defect's structures were given the same moves beforehand. The valence-band top and the gap of 3.67 eV are HSE06's by our DFT code for the crystal's own cell, whose atoms were relaxed likewise, but on a k-mesh and with its symmetry kept. That widened the gap by 0.04 eV.", "At each structure's end our DFT code searched for a lower electronic state, with the net spin free. The atoms were held in that search, so it can miss a state that is lower only once they have moved. For the states that count it found none more than 0.03 eV lower.", "With r²SCAN, VASP also relaxed the states that are stable or nearly so in a larger supercell, of 144 atoms whose images lie 12.2 Å apart, and corrected them likewise. That changed their energies by +0.55 eV at +5. HSE06 wasn't run in that cell, and its energies at those charges are given the same changes. Any other charge takes the change of the nearest one that was repeated.", "As the Fermi level rises through the gap, the defect's charge goes from +5 to +4, then +3, then +2, then +1, then 0. (+5/+4) is shallow: no deeper state of its electron was found, and a hydrogen-like model with a calculated band mass of 0.63 free-electron masses binds it by roughly 0.11 eV. (+4/+3) is shallow: no deeper state of its electron was found, and a hydrogen-like model with a calculated band mass of 0.63 free-electron masses binds it by roughly 0.067 eV. (+3/+2) is shallow: no deeper state of its electron was found, and a hydrogen-like model with a calculated band mass of 0.63 free-electron masses binds it by roughly 0.038 eV. (+2/+1) is shallow: no deeper state of its electron was found, and a hydrogen-like model with a calculated band mass of 0.63 free-electron masses binds it by roughly 0.017 eV. (+1/0) is shallow: no deeper state of its electron was found, and a hydrogen-like model with a calculated band mass of 0.63 free-electron masses binds it by under 0.01 eV. No negative state was found to be stable in the gap.", "Counting from the valence-band top, the study from r²SCAN's energies, in HSE06's gap of 3.63 eV on r²SCAN's structure, has (+5/+4) shallow, about 0.11 eV from the conduction-band bottom by a hydrogen-like model; (+4/+3) shallow, about 0.067 eV from the conduction-band bottom by a hydrogen-like model; (+3/+2) shallow, about 0.038 eV from the conduction-band bottom by a hydrogen-like model; (+2/+1) shallow, about 0.017 eV from the conduction-band bottom by a hydrogen-like model; (+1/0) shallow, under 0.01 eV from the conduction-band bottom by a hydrogen-like model.", "At a charge of +5, it has 3 O at 1.37 Å, where O had 3 Ti at 1.94 to 1.97 Å (of which 3 Ti are now 3.14 to 3.54 Å away), and lies 2.3 Å off the site.", "The defect's own relaxation in HSE06 gained 0.08 eV at +5, 0.07 eV at +4, 0.05 eV at +3, 0.05 eV at +2, 0.05 eV at +1, 0.06 eV at −2 and 0.08 eV at −3.", "These further numbers aren't settled. Another state at a charge of +4 isn't counted, since some of the charge is in a band. If it is counted, then by HSE06's own states, at +5, +4, +3, +2, +1, −2 and −3, (+5/+4) lies 0.37 eV inside the conduction band. The energy of so spread an electron depends on the cell. At its one k-point, the perfect crystal's lowest empty level lies 0.46 eV above the conduction-band bottom, and the electron gains up to 0.16 eV by exchange with itself.", "A shallow level's depth isn't the hybrid's own, since the model takes the mass and permittivity that the study in r²SCAN used. In such a compound of Ti, HSE06's gap may be too wide as well as too narrow, and the levels' depths err with it.", "At a charge of +5 it has moved so far that it is really an interstitial beside a vacancy."], "on DD-RSH-CAM": ["Our DFT code then relaxed the perfect cell and eight of the defect's structures in DD-RSH-CAM, on the same lattice. The perfect cell's atoms moved by up to 0.03 Å, which gained 0.19 eV, and the defect's structures were given the same moves beforehand. The valence-band top and the gap of 4.66 eV are DD-RSH-CAM's by our DFT code for the crystal's own cell, whose atoms were relaxed likewise, but on a k-mesh and with its symmetry kept. That widened the gap by 0.09 eV. DD-RSH-CAM's share of exact exchange falls from 100% at short range to 17% at long range, which is the inverse of the crystal's electronic permittivity, and is half way between at 0.3 Å. Where a band edge is made of d levels whose shell isn't full, DD-RSH-CAM's gap can be far too wide: by 1 to 3 eV in the monoxides from MnO to NiO (Liu et al., 2020, J. Phys.: Condens. Matter 32, 015502). In our tests it is 0.7 eV too wide in TiO₂, whose shell is empty, and in LiCoO₂, whose cobalt has no moment, it is 6.5 eV where HSE06 gives 4.2.", "At each structure's end our DFT code searched for a lower electronic state, with the net spin free. The atoms were held in that search, so it can miss a state that is lower only once they have moved. For the states that count it found none more than 0.03 eV lower.", "With r²SCAN, VASP also relaxed the states that are stable or nearly so in a larger supercell, of 144 atoms whose images lie 12.2 Å apart, and corrected them likewise. That changed their energies by +0.55 eV at +5. DD-RSH-CAM wasn't run in that cell, and its energies at those charges are given the same changes. Any other charge takes the change of the nearest one that was repeated.", "As the Fermi level rises through the gap, the defect's charge seems to go from +5 to +4, then +3, then +2, then +1, then 0. (+5/+4) lies 4.34 eV above the valence-band top and 0.32 eV below the conduction-band bottom. (+4/+3) isn't settled: at a charge of +3, a further electron may well be held like the one before it, but this method can't show by how much. (+3/+2) isn't settled: at a charge of +3, a further electron may well be held like the one before it, but this method can't show by how much. (+2/+1) isn't settled: at a charge of +2, a further electron may well be held like the one before it, but this method can't show by how much. (+1/0) isn't settled: at a charge of +1, a further electron may well be held like the one before it, but this method can't show by how much. It isn't known whether the defect can turn negative.", "Counting from the valence-band top, the study from r²SCAN's energies, in HSE06's gap of 3.6 eV, has (+5/+4) shallow, about 0.11 eV from the conduction-band bottom by a hydrogen-like model; (+4/+3) shallow, about 0.067 eV from the conduction-band bottom by a hydrogen-like model; (+3/+2) shallow, about 0.038 eV from the conduction-band bottom by a hydrogen-like model; (+2/+1) shallow, about 0.017 eV from the conduction-band bottom by a hydrogen-like model; (+1/0) shallow, under 0.01 eV from the conduction-band bottom by a hydrogen-like model.", "At a charge of +4, with one unpaired electron and 80% of the atoms' spin on one Ti, it has 3 O at 1.36 Å, where O had 3 Ti at 1.94 to 1.96 Å (of which 3 Ti are now 3.13 to 3.51 Å away), and lies 2.3 Å off the site, and 2 O atoms have moved 0.7 Å towards the defect's site. At a charge of +5, it has 3 O at 1.37 Å, where O had 3 Ti at 1.94 to 1.96 Å (of which 3 Ti are now 3.15 to 3.54 Å away), and lies 2.3 Å off the site.", "The defect's own relaxation in DD-RSH-CAM gained 0.19 eV at +5, 0.49 eV at +4, 0.12 eV at +3, 0.12 eV at +2, 0.12 eV at +1, 0.13 eV at −2 and 0.14 eV at −3.", "At a charge of +4 the defect can capture a hole from the valence-band top, which frees 4.34 eV. The atoms then move, by 1.0 amu^½ Å in mass-weighted distance, and give 0.99 eV to phonons, so the emission peaks at 3.35 eV. Of that relaxation, 0.37 eV is the correction for the cell's size, mostly for the ions' polarisation beyond it. The motion and its forces are only those within the cell. By the forces that set off that motion, the phonons' mean energy is 95 meV, and so the Huang–Rhys factor is 10. That makes the band 0.72 eV wide at half its height in the cold, and 0.74 eV at 300 K. The two states' parabolas cross 2.8 eV up, which is the classical barrier to capture without light. Any error in DD-RSH-CAM's gap passes into these energies. Stiff modes rule the phonons' mean energy, so the Huang–Rhys factor is a lower bound. This hybrid's light, as it's calculated here, wasn't checked against measurement.", "These further numbers aren't settled. By DD-RSH-CAM's own states, at +5, +4, +3, +2, +1, −2 and −3, the metastable (+2/+1) lies 1.03 eV below the conduction-band bottom, (+4/+3) lies 0.78 eV inside the conduction band and (+3/+2) lies 1.48 eV inside the conduction band.", "At a charge of +4 and +5 it has moved so far that it is really an interstitial beside a vacancy."]}, "run_times": ["HSE06 single point, with a search for lower states, in our DFT code (72 atoms): 17 s on one H200.", "HSE06 relaxation, with a search for lower states, in our DFT code (72 atoms): 12 s on one H200.", "HSE06 band edges of the host in our DFT code (6 atoms): 8 s on 16 vCPUs (AMD EPYC).", "HSE06 relaxation of the host's own cell in our DFT code (6 atoms): 70 s on 8 vCPUs (Intel Xeon).", "HSE06 band edges of the host in our DFT code (6 atoms): 18 s on 8 vCPUs (AMD EPYC).", "HSE06 relaxation, with a search for lower states, in our DFT code, 8 runs (72 atoms): 378 to 2,382 s each on 8 vCPUs (AMD EPYC, Intel Xeon).", "DD-RSH-CAM single point, with a search for lower states, in our DFT code (72 atoms): 22 s on one H200.", "DD-RSH-CAM relaxation, with a search for lower states, in our DFT code (72 atoms): 15 s on one H200.", "DD-RSH-CAM band edges of the host in our DFT code (6 atoms): 13 s on 16 vCPUs (AMD EPYC).", "DD-RSH-CAM relaxation of the host's own cell in our DFT code (6 atoms): 35 s on 8 vCPUs (AMD EPYC).", "DD-RSH-CAM band edges of the host in our DFT code (6 atoms): 32 s on 8 vCPUs (AMD EPYC).", "DD-RSH-CAM relaxation, with a search for lower states, in our DFT code, 8 runs (72 atoms): 605 to 4,423 s each on 8 vCPUs (AMD EPYC, Intel Xeon).", "DD-RSH-CAM single point, with a search for lower states, in our DFT code (72 atoms): 158 s on 8 vCPUs (AMD EPYC).", "HSE06 single point of a reference in our DFT code, 2 runs (2 to 12 atoms): 10 to 20 s each on 8 vCPUs (AMD EPYC).", "r²SCAN single point, with a search for lower states, in our DFT code, 2 runs (72 atoms): 30 to 122 s each on 8 vCPUs (AMD EPYC, Intel Xeon).", "r²SCAN single point of a reference in our DFT code, 2 runs (2 to 12 atoms): 4 to 9 s each on 8 vCPUs (AMD EPYC)."]}